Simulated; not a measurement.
{"formula": "RaFe2(P2O7)2", "space_group": "P-1", "property": "magnetic ordering temperature, exchange couplings and magnons", "method": {"name": "r²SCAN+U (U = 2.5 eV on Fe) fit to collinear orders' energies, with a classical Monte Carlo", "program": "The DFT code and UppASD 6.0.2", "known_error": "On oxides and fluorides with a U it was mostly too low, and came within a quarter of the measured ordering temperature for 7 of 9 in our first test but only 1 of 11 in a second, where it gave 0.1 to 2 times the measured one, and it was far too high for a ferromagnetic iodide."}, "notes": ["The couplings are from the energies of collinear orders, with the relaxed crystal held. 24 runs were made, in cells of up to 42 atoms. The k-meshes have 16 to 36 points.", "The magnons are from linear spin-wave theory without anisotropy.", "The Curie–Weiss temperature is much rougher than an ordering temperature, and can have the wrong sign where couplings compete.", "A coupling's neighbours are the number of such pairs that an atom of its first site has, on average.", "With the same couplings, quantum spins S would have mean-field and Curie–Weiss temperatures (S + 1)/S times as large as these classical ones.", "With a U the couplings and magnons may still be too strong. Classical spins order too low, which can hide that in the temperature.", "The values leave out spin–orbit coupling.", "The remaining notes are on the crystal's structure and ground state.", "Nearly all the compounds of Ra from which the hull is built are copies of like elements' compounds, so a missing competing phase is likelier than usual.", "In our tests on oxides, the gap in r²SCAN with a U missed measured ones by 0.5 eV on average, and was about as often too wide as too narrow.", "r²SCAN+U can choose the wrong magnetic order, or give one to a crystal that really has none."], "structure": {"cell": {"a": 6.221, "b": 6.297, "c": 7.961, "alpha": 96.61, "beta": 100.83, "gamma": 105.55}, "sites": [["Ra", "1a", 0, 0, 0], ["Fe", "2i", 0.376, 0.6909, 0.2307], ["P", "2i", 0.1852, 0.4687, 0.8088], ["P", "2i", 0.4842, 0.2453, 0.3355], ["O", "2i", 0.0616, 0.6717, 0.2637], ["O", "2i", 0.219, 0.6408, 0.9698], ["O", "2i", 0.2599, 0.6073, 0.6618], ["O", "2i", 0.3196, 0.3619, 0.2447], ["O", "2i", 0.3317, 0.3111, 0.8397], ["O", "2i", 0.4352, 0.0185, 0.2215], ["O", "2i", 0.4748, 0.2343, 0.5211]], "relaxed_in": "r²SCAN+U (U = 2.5 eV on Fe)", "starting_structure": "a guess, made by putting other elements into another crystal's structure, with its cell estimated from like compounds, by learned potentials and a fit to DFT's volumes"}, "values": {"neel_temperature_K": 25, "mean_field_temperature_K": 42, "curie_weiss_temperature_K": -55, "model_keeps_the_order": true, "magnon_bandwidth_meV": 4.9, "fastest_magnon_speed_km_per_s": 3.0, "slowest_magnon_speed_km_per_s": 0.78, "mean_spins_with_what_they_induce_μB": {"Fe": 5.0}, "chief_couplings": [{"pair": "Fe–Fe", "distance_Å": 4.87, "neighbours": 1, "spins": "parallel", "J_meV": -0.28}, {"pair": "Fe–Fe", "distance_Å": 5.14, "neighbours": 1, "spins": "parallel", "J_meV": -1.29}, {"pair": "Fe–Fe", "distance_Å": 5.16, "neighbours": 1, "spins": "opposed", "J_meV": -0.55}, {"pair": "Fe–Fe", "distance_Å": 5.33, "neighbours": 1, "spins": "opposed", "J_meV": -3.06}, {"pair": "Fe–Fe", "distance_Å": 5.76, "neighbours": 1, "spins": "opposed", "J_meV": 0.0}, {"pair": "Fe–Fe", "distance_Å": 6.22, "neighbours": 2, "spins": "opposed", "J_meV": -2.12}, {"pair": "Fe–Fe", "distance_Å": 6.3, "neighbours": 2, "spins": "opposed", "J_meV": -2.28}, {"pair": "Fe–Fe", "distance_Å": 7.07, "neighbours": 1, "spins": "parallel", "J_meV": -0.03}, {"pair": "Fe–Fe", "distance_Å": 7.57, "neighbours": 2, "spins": "parallel", "J_meV": -0.05}, {"pair": "Fe–Fe", "distance_Å": 7.57, "neighbours": 1, "spins": "parallel", "J_meV": -0.02}, {"pair": "Fe–Fe", "distance_Å": 7.83, "neighbours": 1, "spins": "opposed", "J_meV": 0.0}, {"pair": "Fe–Fe", "distance_Å": 7.96, "neighbours": 2, "spins": "opposed", "J_meV": -0.03}]}, "ground_state": {"method": "r²SCAN+U", "program": "dft", "energy_above_hull_meV_per_atom": 0, "magnetic_order": "antiferromagnetic"}, "notes_on_the_results": {"notes": ["They are fitted to E = −Σ J e·e over pairs of unit vectors, so a positive J favours parallel spins. There are 13 couplings, out to 9.1 Å, which take in those of longer bonds. Of the couplings, 1 is too small to tell from none, and taken as none. The fit has no separate term for 2 bonds within that reach, the shortest at 8.30 Å, so their couplings are either missing or taken in by others. The fit misses the energies by 0.00 meV per spin, where those energies span 12 meV per spin.", "All of one atom's couplings add up to: Fe +10.8 meV. In such a sum each counts as positive where it favours this order. In the model, parallel spins lie 12 meV per spin above this order, with the structure held.", "In the model this order is stable against every small turn, so no spiral, canting or other order lies lower."]}, "run_times": {"this_property": ["r²SCAN+U single point, 24 runs (spin-polarised): from 24 s (21 atoms, 36 k-points) to 2.0 min (42 atoms, 24 k-points) on 16 vCPUs, summing to 22 min.", "UppASD, classical Heisenberg Monte Carlo temperature scan with the model's ground state and spin waves (4 spins and 32 couplings per cell, supercells of some thousands of spins): 19 s on 16 vCPUs (AMD EPYC).", "Together these used 6.0 vCPU-hours."]}}